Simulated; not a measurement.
{"formula": "Ag2ZnO4", "space_group": "I4_1/a", "property": "point defect", "of": {"defect": "O vacancy"}, "method": {"name": "HSE06 supercell at one k-point, with the atoms held where r²SCAN left them after a search in PBEsol, and corrected for its size", "program": "VASP 6.6.1, with our DFT code for the band gap and the permittivities, and pydefect 0.10.1 for the correction", "known_error": "Seven anion vacancies' levels were 0.5 eV from measured ones on average."}, "notes": ["The remaining notes are on the crystal's structure and ground state.", "The gap of an oxide of Zn, Cd, In or tetravalent Sn in r²SCAN is often half the real one."], "caution": "Some of these results are doubtful; see the notes after them.", "values": {"host_band_gap_eV": 2.18, "stable_charges": [2, 1, 0, -1, -2], "transition_levels": [{"charges": "+2/+1", "above_valence_band_eV": 0.54, "below_conduction_band_eV": 1.64}, {"charges": "+1/0", "above_valence_band_eV": 0.95, "below_conduction_band_eV": 1.23}, {"charges": "0/-1", "above_valence_band_eV": 1.2, "below_conduction_band_eV": 0.98}, {"charges": "-1/-2", "above_valence_band_eV": 1.86, "below_conduction_band_eV": 0.32}]}, "structure": {"origin_choice": 2, "cell": {"a": 5.584, "c": 10.382}, "sites": [["Ag", "8c", 0, 0, 0], ["Zn", "4b", 0, 0.25, 0.625], ["O", "16f", 0.1885, 0.0622, 0.8381]], "relaxed_in": "r²SCAN", "starting_structure": "a guess, made by putting other elements into a structure that a learned potential had relaxed, and scaling its cell"}, "ground_state": {"method": "r²SCAN", "program": "our DFT code", "energy_above_hull_meV_per_atom": 115, "magnetic_order": "none"}, "notes_on_the_results": {"notes": ["The perfect crystal gains by a distortion that a defect or a carrier set off in another calculation, so it is probably unstable at 0 K, and these numbers are for the undistorted form.", "Charges from +2 to −2 were calculated, in a supercell of 70 atoms whose images lie 10.2 Å apart. There, at one mean-value k-point, away from Γ, VASP relaxed 13 defect structures with PBEsol, and then, with r²SCAN, the best at each charge that the defect held. A relaxation stops, often at its first step in the second functional, once it is predicted to gain under 4 meV more in the first or 8 meV in the second, and that gain is counted. One that runs out of steps may have up to 50 meV left. The size correction (after Kumagai and Oba) uses a static permittivity taken as 14 to 140 by axis. In our DFT code's perturbation theory with r²SCAN a polar vibration is imaginary, at 34i cm⁻¹, so the crystal has no static permittivity of its own, and that vibration is taken as real and very soft.", "VASP then ran HSE06 on five of the defect's structures and on the perfect cell, with the atoms held. Those are the states that were stable in r²SCAN or might become so, and the hybrid hasn't tested any other charge. The valence-band top is the perfect cell's highest level, moved by r²SCAN's step from its k-point to the true top, and the gap of 2.2 eV is HSE06's by our DFT code.", "As the Fermi level rises through the gap, the defect's charge goes from +2 to +1, then 0, then −1, then −2. (+2/+1) lies 0.54 eV above the valence-band top and 1.64 eV below the conduction-band bottom. (+1/0) lies 0.95 eV above the valence-band top and 1.23 eV below the conduction-band bottom. (0/−1) lies 1.20 eV above the valence-band top and 0.98 eV below the conduction-band bottom. (−1/−2) lies 1.86 eV above the valence-band top and 0.32 eV below the conduction-band bottom.", "Counting from the valence-band top, the study from r²SCAN's energies, in the same gap, has (+2/+1) at 1.01 eV; (+1/0) at 1.10 eV; (0/−1) at 1.52 eV; (−1/−2) at 1.88 eV. Not all of that study's levels are settled.", "At a charge of +2, its 2 nearest Ag (at first 2.01 Å away) move by under 0.05 Å on average, and its nearest Zn (at first 2.07 Å away) moves about 0.4 Å outwards. At a charge of +1, with one unpaired electron and 68% of the atoms' spin on two O and one Ag, its 2 nearest Ag (at first 2.01 Å away) move about 0.05 Å inwards, and its nearest Zn (at first 2.07 Å away) moves about 0.35 Å outwards. At a charge of 0, its 2 nearest Ag (at first 2.01 Å away) move about 0.2 Å inwards, and its nearest Zn (at first 2.07 Å away) moves about 0.35 Å outwards. At a charge of −1, with one unpaired electron and 61% of the atoms' spin on two Ag and two O, its 2 nearest Ag (at first 2.01 Å away) move about 0.25 Å inwards, and its nearest Zn (at first 2.07 Å away) moves about 0.35 Å outwards. At a charge of −2, its 2 nearest Ag (at first 2.01 Å away) move by 0.1 to 0.4 Å inwards, and its nearest Zn (at first 2.07 Å away) moves about 0.35 Å outwards."]}, "run_times": {"this_property": ["Our DFT code, r²SCAN single point (14 atoms, 4×4×4 k-mesh): 7 s on 4 vCPUs (AMD EPYC).", "Our DFT code, HSE06 single point with band energies (14 atoms, 5×5×5 k-mesh, bands at 3 k-points): 66 s on 16 vCPUs (AMD EPYC).", "Our DFT code, r²SCAN single point with band energies (14 atoms, 128 k-points, bands at 4 k-points): 10 s on 4 vCPUs (AMD EPYC).", "Our DFT code, r²SCAN DFPT Γ-point phonons, permittivity and Born charges with their ground state (14 atoms, 128 k-points, further k-points of its own for the field's response): 42 s on 16 vCPUs (AMD EPYC).", "Our DFT code, r²SCAN DFPT Γ-point phonons with their ground state (14 atoms, 600 k-points): 2.2 min on 16 vCPUs (AMD EPYC).", "pydefect, finite-size charge corrections, 18 runs: 2 to 4 s each on 4 vCPUs, summing to 53 s.", "Its runs, timed or not, include those on the perfect crystal, and the semilocal search for the defect's structures."]}}